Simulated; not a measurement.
{"formula": "Li2CuW2O8", "space_group": "P-1", "property": "electric field gradients and quadrupole couplings", "method": {"name": "r²SCAN+U (U = 3 eV on Cu and 3 eV on W)", "program": "dft", "known_error": "In our tests on 74 crystals, none a known magnet or with a U, 83 quadrupole couplings lay typically 10% from the measured ones, but small ones can be far off, and in four salts with nearly degenerate d orbitals Fe's Mössbauer splittings were mostly 1.6 to 3 times too large."}, "notes": ["The gradients are for atoms at rest. Vzz is the tensor's principal value of largest size. A coupling is the size of eQVzz/h, for the isotope's tabulated quadrupole moment Q (Stone, IAEA, INDC(NDS)-0833, 2021). A site's number counts its element's sites in the structure's order.", "Spin–orbit coupling is left out, which can move the gradients at and beside W. In our tests it moved some heavy elements' by next to nothing, and Bi's in Bi₂Se₃ by over half.", "We haven't compared a gradient at W with measurement, so the known error doesn't cover it.", "The gradients are those of the magnetic state, whose order, uneven filling of the orbitals or slight distortion can give a site a gradient or an asymmetry that the structure's symmetry forbids. Where it makes a site's atoms differ, the largest is given. An NQR line leaves out the hyperfine field of that order, which would split it.", "The remaining notes are on the crystal's structure and ground state.", "In our tests on ten oxides and oxychlorides of divalent Cu, the gap in r²SCAN with a U missed measured ones by 0.4 eV on average, and was from 1.0 too narrow to 0.4 too wide.", "r²SCAN+U can choose the wrong magnetic order, or give one to a crystal that really has none."], "caution": "The crystal's structure or ground state is in some doubt; see the notes after the results.", "values": {"sites": {"Li": {"Vzz_1e21_V_per_m2": 0.077, "asymmetry": 0.2, "isotope": "7Li", "quadrupole_coupling_size_MHz": 0.075, "highest_NQR_line_MHz": 0.038}, "Cu": {"Vzz_1e21_V_per_m2": -17.5, "asymmetry": 0.25, "Vzz_axis": "at 88° to its shortest bond (to O)", "isotope": "63Cu", "quadrupole_coupling_size_MHz": 93.1, "highest_NQR_line_MHz": 47.0}, "W": {"Vzz_1e21_V_per_m2": 27.3, "asymmetry": 0.57}, "O1": {"Vzz_1e21_V_per_m2": -0.95, "asymmetry": 0.59, "isotope": "17O", "quadrupole_coupling_size_MHz": 0.591, "highest_NQR_line_MHz": 0.167}, "O2": {"Vzz_1e21_V_per_m2": 5.51, "asymmetry": 0.63, "isotope": "17O", "quadrupole_coupling_size_MHz": 3.41, "highest_NQR_line_MHz": 0.958}, "O3": {"Vzz_1e21_V_per_m2": 3.77, "asymmetry": 0.39, "isotope": "17O", "quadrupole_coupling_size_MHz": 2.33, "highest_NQR_line_MHz": 0.68}, "O4": {"Vzz_1e21_V_per_m2": -3.49, "asymmetry": 0.65, "isotope": "17O", "quadrupole_coupling_size_MHz": 2.16, "highest_NQR_line_MHz": 0.606}}}, "structure": {"cell": {"a": 4.988, "b": 5.464, "c": 5.872, "alpha": 71.4, "beta": 85.48, "gamma": 66.54}, "sites": [["Li", "2i", 0.4399, 0.0786, 0.2293], ["Cu", "1a", 0, 0, 0], ["W", "2i", 0.2254, 0.5378, 0.6619], ["O", "2i", 0.1608, 0.2924, 0.433], ["O", "2i", 0.2233, 0.2302, 0.9114], ["O", "2i", 0.2619, 0.7508, 0.8218], ["O", "2i", 0.3542, 0.7207, 0.3547]], "relaxed_in": "r²SCAN+U (U = 3 eV on Cu and 3 eV on W)", "starting_structure": "a measured one from the Crystallography Open Database"}, "ground_state": {"method": "r²SCAN+U", "program": "dft", "energy_above_hull_meV_per_atom": 0, "magnetic_order": "antiferromagnetic"}, "notes_on_the_results": {"notes": ["By Löwdin's projections, Cu's d orbitals hold 9.22 electrons, and dxy + dx²−y² − (dxz + dyz)/2 − dz² is −0.69, with z along the axis of Vzz. These counts move charge from anions to cations, so they compare only between sites with like neighbours, and to about 0.03 electron. A positive imbalance makes Vzz more positive, but uneven p orbitals, which aren't counted, often outweigh it.", "The remaining notes are on the crystal's structure and ground state.", "The electrons with a U may settle in several states, and this is the lowest that a search found in this cell."]}, "run_times": {"this_property": ["r²SCAN+U single point with electric field gradients (26 atoms, 168 k-points, spin-polarised): 99 s on 16 vCPUs (AMD EPYC).", "r²SCAN+U single point (26 atoms, 168 k-points, spin-polarised): 78 s on 16 vCPUs (AMD EPYC).", "Together these used 47 vCPU-minutes."]}}